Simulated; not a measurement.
{"formula": "Cr2N", "space_group": "C2/m", "property": "relaxed structure and ground state", "method": {"name": "PBE0", "program": "dft", "in_general": "The crystal is relaxed with density functional theory in a plane-wave PAW code, using PBE0, a hybrid functional with a quarter of exact exchange, with spin. DFT starts from a learned potential's guess (PET-MAD or PET-OMat) where that lies near the starting structure, and from the starting structure too where the guess goes far. A few collinear magnetic orders are tried wherever a moment survives, and the relaxation keeps the starting symmetry unless such an order lowers it. All this is at 0 K, for perfectly ordered crystals, without zero-point energy, spin–orbit coupling, a Hubbard U or long-range dispersion forces. Here r²SCAN relaxes each crystal first and searches its magnetic orders. PBE0 then relaxes it again on a coarser k-mesh, and its energy is corrected to the usual mesh by the change that r²SCAN shows between the two. In HSE06, where we tested it, that leaves an error of about 2 meV per atom in an insulator, and up to 20 in a metal. Where both functionals give a crystal no moments and a gap of over 0.15 eV, and r²SCAN shows that the coarser mesh displaces its structure, that is corrected in the same way."}, "notes": ["PBE0 began from r²SCAN's result, and ran on a coarser k-mesh. Its energy is corrected to the usual mesh by the change that r²SCAN shows between the two, which in a metal leaves it uncertain by 5 to 20 meV per atom."], "structure": {"cell": {"a": 4.995, "b": 8.604, "c": 4.598, "beta": 90.85}, "sites": [["Cr", "4i", 0.3238, 0, 0.2692], ["Cr", "8j", 0.1745, 0.1646, 0.761], ["N", "2a", 0, 0, 0], ["N", "4h", 0, 0.3296, 0.5]], "relaxed_in": "PBE0", "starting_structure": "a measured one from the Crystallography Open Database", "before_relaxation": {"space_group": "P-31m", "cell": {"a": 4.811, "c": 4.477}, "sites": [["Cr", "6k", 0.333, 0, 0.2491], ["N", "1a", 0, 0, 0], ["N", "2d", "1/3", "2/3", 0.5]]}}, "values": {"volume_Å3_per_atom": 10.98, "density_g_per_cm3": 5.95, "formation_energy_eV_per_atom": -0.265, "band_gap_eV": 0.0, "magnetic_order": "antiferromagnetic", "net_spin_moment_μB_per_formula_unit": 0.0, "largest_atomic_spin_moment_μB": 2.55}, "measured": ["Measured at an unlisted temperature, in space group P-31m: a = 4.811 Å and c = 4.477 Å (Cabana et al., Inorganic Chemistry, 2004; COD 4311894). The relaxed volume is 10.1% larger. The relaxed crystal is less symmetric than the measured one: its cell's shape differs by strains of up to 0.9%, and its atoms are displaced by up to 0.10 Å."], "notes_on_the_results": {"notes": ["Relaxed Cr₂N: space group C2/m, 9 atoms in the primitive cell, 10.98 Å³ per atom, 5.95 g/cm³", "The crystal began in space group P-31m with 9 atoms in the primitive cell, and lost some of that symmetry.", "Neighbours: Cr1 has 3 N (2 at 2.01 and 1 at 2.02 Å) and 12 Cr at 2.74 to 3.06 Å. Cr2 has 3 N (1 at 2.00, 1 at 2.04 and 1 at 2.05 Å) and 12 Cr at 2.74 to 2.95 Å. N1 has 6 Cr (4 at 2.00 and 2 at 2.02 Å) [NCr₆ octahedron]. N2 has 6 Cr (2 at 2.01, 2 at 2.04 and 2 at 2.05 Å) [NCr₆ octahedron, angles 86 to 92°].", "Formation energy: −0.265 eV per atom, from antiferromagnetic bcc Cr (space group Im-3m) and N₂ molecules.", "Magnetism: antiferromagnetic, with no net moment. Spins are opposed in all of the Cr2–Cr2 pairs at 2.74 Å and in all of the Cr1–Cr2 pairs at 2.78 Å. The spins form alternating (010) layers, 1.5 Å apart. The pairs that N bridges at over 140° are Cr–N–Cr at 4.00 to 4.07 Å (176 to 180°), all parallel. The moments within atomic spheres, whose radii are about 0.4 of each atom's shortest bond and so grow with it, are Cr2 ±2.55, Cr1 ±2.51, N1 ±0.18, N2 ±0.14 μB. This order is the lowest that a search in r²SCAN found from 29 collinear starts. In r²SCAN itself, the best order with opposed spins lies 217 meV per Cr below parallel spins.", "r²SCAN had relaxed the crystal to 10.27 Å³ per atom.", "Band gap (PBE0): none, so it is a metal."]}, "run_times": {"this_calculation": ["r²SCAN single point, 8 runs (9 atoms): from 9 s (150 k-points, spin-polarised) to 37 s (8×8×8 k-mesh, spin-polarised, light settings) on 4 vCPUs, summing to 3.1 min.", "r²SCAN single point, 25 runs (spin-polarised): from 4 s (18 atoms, 256 k-points, light settings) to 38 s (9 atoms, 8×8×8 k-mesh, light settings) on 16 vCPUs, summing to 4.7 min.", "r²SCAN relaxation, 9 runs (spin-polarised): from 6 s (9 atoms, 8×8×8 k-mesh, 6 steps) to 43 s (18 atoms, 320 k-points, 8 steps) on 16 vCPUs, summing to 2.7 min.", "r²SCAN single point, 2 runs (9 atoms, 8×8×8 k-mesh, spin-polarised, light settings): 96 s to 1.8 min each on 16 vCPUs (AMD EPYC).", "r²SCAN single point (9 atoms, 8×8×8 k-mesh, spin-polarised, light settings): 1.9 min on 4 vCPUs (Intel Xeon).", "r²SCAN single point (18 atoms, 450 k-points, spin-polarised): 3.5 min on 32 vCPUs (AMD EPYC).", "PBE0 single point, 7 runs (spin-polarised): from 3.9 min (9 atoms, 192 k-points) to 96 min (18 atoms, 96 k-points) on 16 vCPUs (AMD EPYC), summing to 2.6 h.", "PBEsol+U single point, 16 runs (spin-polarised): from 6 s (9 atoms, 36 k-points) to 34 s (18 atoms, 18 k-points) on 4 vCPUs, summing to 4.3 min.", "PBEsol+U search for the lowest filling of the orbitals, 4 runs (spin-polarised, light settings): from 8 s to 27 s (both of those: 18 atoms, 18 k-points) on 4 vCPUs (AMD EPYC), summing to 88 s.", "PBE0 single point, with its SCF unconverged, 2 runs (18 atoms, 96 k-points, spin-polarised): 4.8 to 6.0 min each on 16 vCPUs (AMD EPYC).", "PBE0 relaxation (18 atoms, 96 k-points, spin-polarised, 6 steps): 53 min on 16 vCPUs (AMD EPYC).", "r²SCAN single point, with its SCF unconverged (18 atoms, 450 k-points, spin-polarised): 4.1 min on 16 vCPUs (AMD EPYC).", "PBE0 relaxation, unfinished (18 atoms, 96 k-points, spin-polarised): 5.0 h on 16 vCPUs (AMD EPYC).", "Together these used 145 vCPU-hours."]}}